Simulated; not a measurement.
{"formula": "PrSc3(BO3)4", "space_group": "C2/c", "property": "effective masses", "method": {"name": "r²SCAN without spin–orbit coupling or phonons, as the bare bands' conductivity masses, averaged over each edge's carriers at 300 K", "program": "Our DFT code and BoltzTraP2 26.3.1"}, "notes": ["A carrier's mass is the harmonic mean over directions.", "The distance to the next band is the least at one k-point, among the states within 0.1 eV of the edge.", "Real 4f levels, which are left out, can lie within the gap, and then take the place of a band edge.", "Coordinates of k are in the reciprocal axes of the conventional cell.", "The remaining notes are on the crystal's structure and ground state.", "Pr is calculated as trivalent, with its 4f electrons held in the core, so their moment and levels are left out. Its PAW file is pslibrary's, regenerated with an added f projector that was set by agreement with VASP.", "Pr's filled 4f level can really lie above the anions' bands, and narrow the gap greatly.", "The gap in r²SCAN is usually too narrow, unless a real 4f level lies inside it."], "caution": "Some of these results are doubtful; see the notes after them.", "structure": {"cell": {"a": 7.723, "b": 9.862, "c": 12.039, "beta": 105.2}, "sites": [["Pr", "4e", 0, 0.0347, 0.25], ["Sc", "4e", 0, 0.5745, 0.25], ["Sc", "8f", 0.0479, 0.2503, 0.5251], ["B", "8f", 0.2018, 0.3042, 0.2261], ["B", "8f", 0.2456, 0.0246, 1.0001], ["O", "8f", 0.069, 0.2364, 0.1483], ["O", "8f", 0.0982, 0.0903, 0.9323], ["O", "8f", 0.1117, 0.4051, 0.9317], ["O", "8f", 0.1617, 0.2716, 0.7053], ["O", "8f", 0.2026, 0.4422, 0.2402], ["O", "8f", 0.2468, 0.1151, 0.4949]], "relaxed_in": "r²SCAN", "starting_structure": "a measured one from the Crystallography Open Database"}, "values": {"electron_mass_mₑ": 9.2, "electron_masses_by_direction_mₑ": {"at 4° from [10−1]": 4.3, "at 24° from the normal to the bc plane": 21, "along b": 24}, "electron_density_of_states_mass_mₑ": 11, "effective_density_of_conduction_states_at_300_K_per_cm3": 9.3e+20, "conduction_bottom_at": "near k = (0.7, 0.04, −0.3)", "distance_to_the_next_conduction_band_eV": 0.0, "hole_mass_mₑ": 3.3, "hole_masses_by_direction_mₑ": {"along b": 1.9, "at 7° from a": 3.6, "at 7° from the normal to the ab plane": 10}, "hole_density_of_states_mass_mₑ": 3.5, "effective_density_of_valence_states_at_300_K_per_cm3": 1.6e+20, "valence_top_at": "Γ", "distance_to_the_next_valence_band_eV": 0.0}, "ground_state": {"method": "r²SCAN", "program": "our DFT code", "energy_above_hull_meV_per_atom": 0, "magnetic_order_without_4f_moments": "none"}, "notes_on_the_results": {"on_the_method": {"known_error": "We have no test on bands as narrow as its electrons' and holes', whose masses depend strongly on the functional, and whose real carriers often hop as small polarons."}}, "run_times": {"this_property": ["Our DFT code, r²SCAN single point with band energies, 5 runs (40 atoms, 24 k-points): from 16 s (bands at 44 k-points) to 70 s (bands at 320 k-points) on 16 vCPUs (AMD EPYC), summing to 4.3 min.", "Our DFT code, r²SCAN single point with band energies (40 atoms, 24 k-points, bands at 1 k-point): 18 s on 4 vCPUs (AMD EPYC).", "BoltzTraP2, band interpolation and Boltzmann transport (40 atoms, 16 bands, 490 irreducible k-points): 12 s on 4 vCPUs (Intel Xeon).", "Together these used 71 vCPU-minutes."]}}